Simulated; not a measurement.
{"formula": "Ti4FeIr3", "space_group": "I4/mmm", "property": "magnetic moments under pressure", "method": {"name": "r²SCAN, from cells of slightly less and more volume with the shape and atoms relaxed, at 0 K", "program": "dft", "known_error": "In our tests of r²SCAN on three strongly magnetic metals, the net moment's fall with pressure was within 12% of the measured one in two of them, but three times too small in YFe₂, and in 29 crystals whose d ln m/d ln V was 1 or more, another meta-GGA found no magnetic order in half, and typically differed by a factor of two in the rest."}, "notes": ["The values leave out spin–orbit coupling.", "The remaining notes are on the crystal's structure and ground state.", "r²SCAN puts the magnetic metals Cr, Fe and Co too low in energy beside many of their compounds, so one that has been made can seem unstable, most of all where that element is among its competing phases.", "r²SCAN can give a metal moments that are too large, or that the real one lacks, and can choose the wrong order."], "caution": "The crystal's structure or ground state is in some doubt; see the notes after the results.", "values": {"log_moment_slope_with_log_volume": 1.81, "hydrostatic_bulk_modulus_GPa": 217}, "structure": {"cell": {"a": 4.352, "c": 12.334}, "sites": [["Ti", "8g", 0, 0.5, 0.1218], ["Fe", "2a", 0, 0, 0], ["Ir", "2b", 0, 0, 0.5], ["Ir", "4e", 0, 0, 0.2491]], "relaxed_in": "r²SCAN", "starting_structure": "a calculated one from the Alexandria database"}, "ground_state": {"method": "r²SCAN", "program": "dft", "energy_above_hull_meV_per_atom": 22, "magnetic_order": "antiferromagnetic", "kind_of_order_is_decided_in_this_method": false}, "notes_on_the_results": {"notes": ["With 2% less and more volume (steps of 0.02 in ln V), and the shape and atoms relaxed, in the same magnetic order, the pressure changes by +4.53 and −4.16 GPa, which is a bulk modulus of 217 GPa. Each 1% of volume changes a by 0.37% and c by 0.26%.", "The integral of the spin density's size, which is 0.42 μB per atom, changes by −3.54% when squeezed and by +3.71% when stretched, so d ln m/d ln V is 1.81.", "The remaining notes are on the crystal's structure and ground state.", "The magnetic order is undecided, since the lowest states are too close to rank with confidence.", "In its magnetic order, a distortion strains the crystal by up to 1.7%, which is averaged out in the structure that is given."]}, "run_times": {"this_property": ["r²SCAN relaxation in a fixed cell, 9 runs (32 atoms, 196 k-points, spin-polarised): from 88 s (2 steps) to 2.8 min (4 steps) on 16 vCPUs (AMD EPYC), summing to 18 min."]}}